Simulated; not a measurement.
{"material": "amorphous HfSiO₄", "defect": "Ti in place of Si", "method": "These results are calculated by density functional theory, in the hybrid HSE06 unless a key names another functional. The film is modelled by 6 periodic cells, with no surface, which were chosen from 8 for a low energy, a wide gap and few dangling bonds. First the learned potential PET-MAD-S 1.6 quenched them from the melt at about 70 K/ps, with springs to keep hot anions from pairing. r²SCAN then aged each by keeping whichever of over 100 local disturbances lowered it, and r²SCAN+rVV10 relaxed it to zero stress. Plain r²SCAN then relaxed its atoms once more. Each site is a random Si atom of a cell. The film only relaxes about the defect, and isn't melted or annealed with it, so an impurity that was there during growth may be bonded otherwise. Our plane-wave PAW DFT code relaxed each charge at fixed volume and spin, first in r²SCAN (500 eV) from distorted starts and from the neighbouring charges' structures, and then in HSE06 (450 eV) from the best of those, at Γ. Spin–orbit coupling and zero-point motion are left out. Charged cells have Kumagai and Oba's correction, and vertical levels that of Gake et al., both in our own code, with the film's dielectric constants from perturbation theory in r²SCAN, at Γ in one to three of its cells.", "known_error": "In our tests, mostly on vacancies, H and main-group guests in oxides and nitrides, a site's thermodynamic level in HSE06 moved by 0.05 eV in VASP at the same structures (root mean square), by 0.2 in a cell four times as large, and by 0.2 with 60% more starts, which moved a mean of six sites by 0.1. Most hardly moved, and a few by 1 eV or more. Those starts moved HSE06's vertical levels by 0.4 eV, and formation energies in both HSE06 and r²SCAN by 0.2, apart from two sites in Si₃N₄. Where we compared them, HSE06's gaps of such cells lay from about 1.5 eV under measured ones (SiO₂ and AlN) to about 1 over (Nb₂O₅), so whether a level near an edge is in a real film's gap isn't settled.", "check_against_measurements": "In HSE06, eleven vertical levels in amorphous oxides were 0.9 eV from measured absorption, photoemission and detrapping energies (root mean square), which misses our bar of 0.6, though an absorption also has the attraction that these leave out. The error in a change was 1.2 eV, against 2.1 for predicting none. HSE06's thermodynamic levels in two silicate glasses failed against redox potentials in melts: under 80% of pairs were in order, and changes were worse than predicting none. A melt compensates each charge and these cells don't, and the errors follow the defect's charge, by about 1 eV for each unit.", "definitions": "A level is the Fermi level at which two relaxed charges are equal in energy, whatever barrier lies between them. A vertical level keeps the atoms of its first charge, and has no attraction between electron and hole. Each method's edges are its own highest filled and lowest empty levels of the same cell with nothing added. They can be tail states, and they and the film's own traps can lie on the miscoordinated atoms that a fast quench leaves. U is the level at which a charge gains an electron less that at which it loses one. It is given only at sites where every carrier is on or beside the defect, and the spin on the Ti changes in both steps with no bond between anions made or broken, so its mean needn't be the difference of the mean levels. A carrier counts as spread if under about half of it lies in a sphere of 15 atoms' volume. So small a cell can't hold a shallow, hydrogen-like state. A state with no unpaired electron is spin-restricted. Each method has its own state of each charge, which is the lowest that it found, except that one with a spread carrier has to be 0.7 eV lower to count, and one with a carrier trapped elsewhere 0.5 eV. Charges that weren't tried can be lower, as the film itself can trap further carriers. A bond is any contact within 0.45 Å of the covalent radii's sum that no third atom bridges at over 80°. Formation energies have the Fermi level at the method's own valence edge, and exchange atoms with ω-Ti and Si. They leave out what the glass itself gained, where undoing the defect shows a gain. If the Ti held all the change, its formal valence would be the charge plus 4. An atom's spin or share is that in its Voronoi cell.", "charges_tried": ["+1", "0", "−1", "−2"], "site": "3 of 6", "place_angstrom": [4.42, 10.41, 2.42], "bonds_of_the_Si_that_was_there_in_r2scan": "O at 1.59, O at 1.59, O at 1.62, O at 1.63 Å", "the_host_cells_atoms_by_number_of_bonds_in_r2scan": {"Hf": {"5": 3, "6": 9, "7": 6}, "O": {"2": 35, "3": 35, "4": 2}, "Si": {"4": 18}}, "structure_before_relaxing_made_from_the_r2scan_host": {"lattice_angstrom": [[11.518, -0.113, 0.34], [-0.113, 11.461, 0.199], [0.34, 0.199, 11.289]], "positions_angstrom": {"Hf1": [7.66, 9.2, 2.18], "Hf2": [6.88, 6.23, 3.73], "Hf3": [9.66, 10.24, 7.6], "Hf4": [7.88, 3.55, 4.8], "Hf5": [10.28, 5.76, 9.98], "Hf6": [1.87, 8.16, 2.47], "Hf7": [10.61, 1.58, 5.61], "Hf8": [9.3, 8.92, 10.45], "Hf9": [7.27, 6.75, 11.38], "Hf10": [7.3, 0.22, 5.04], "Hf11": [2.53, 3.62, 5.85], "Hf12": [1.2, 1.51, 1.29], "Hf13": [2.42, 6.29, 8.42], "Hf14": [11.29, 7.45, 7.28], "Hf15": [5.84, 5.38, 6.86], "Hf16": [1.48, 0.86, 7.5], "Hf17": [9.59, 0.59, 2.69], "Hf18": [4.98, 1.98, 6.75], "O19": [6.54, 9.59, 6.0], "O20": [5.34, 0.03, 6.17], "O21": [5.98, 5.49, 8.83], "O22": [7.21, 1.67, 10.68], "O23": [5.86, 9.75, 2.57], "O24": [10.62, 7.07, 11.47], "O25": [10.53, 7.1, 2.91], "O26": [0.44, 6.56, 8.76], "O27": [6.72, 6.99, 5.91], "O28": [11.37, 9.42, 6.47], "O29": [9.76, 3.47, 5.84], "O30": [6.53, 2.09, 5.36], "O31": [7.47, 4.14, 2.76], "O32": [2.27, 10.68, 8.38], "O33": [4.5, 3.94, 6.6], "O34": [4.78, 9.69, 8.24], "O35": [9.92, 5.5, 7.9], "O36": [4.1, 11.14, 3.84], "O37": [10.92, 6.75, 5.5], "O38": [9.6, 9.0, 1.24], "O39": [0.94, 3.48, 1.36], "O40": [8.79, 10.44, 9.35], "O41": [4.07, 6.64, 6.83], "O42": [8.59, 7.06, 9.86], "O43": [3.47, 5.2, 9.66], "O44": [3.64, 10.18, 10.57], "O45": [4.86, 0.98, 9.79], "O46": [3.94, 9.11, 5.83], "O47": [4.98, 6.28, 3.23], "O48": [0.95, 9.36, 3.75], "O49": [2.9, 8.11, 9.14], "O50": [2.88, 7.24, 4.4], "O51": [5.47, 6.03, 11.29], "O52": [6.28, 4.71, 4.91], "O53": [9.72, 2.86, 8.24], "O54": [4.51, 0.02, 1.01], "O55": [0.67, 8.42, 0.95], "O56": [7.76, 8.18, 4.07], "O57": [0.88, 2.35, 5.79], "O58": [3.36, 9.27, 2.07], "O59": [7.47, 6.99, 1.95], "O60": [11.11, 0.34, 1.5], "O61": [1.78, 7.71, 6.72], "O62": [3.01, 4.6, 4.2], "O63": [3.63, 1.87, 4.95], "O64": [3.06, 2.02, 7.4], "O65": [8.87, 5.54, 4.36], "O66": [5.37, 3.51, 10.48], "O67": [1.83, 4.95, 7.04], "O68": [8.08, 4.77, 0.2], "O69": [8.18, 10.69, 3.71], "O70": [2.5, 6.3, 2.16], "O71": [0.56, 1.94, 8.87], "O72": [9.82, 1.42, 10.4], "O73": [8.67, 0.18, 6.36], "O74": [10.49, 8.63, 8.75], "O75": [10.81, 3.91, 10.33], "O76": [2.63, 1.03, 11.13], "O77": [8.84, 8.62, 6.59], "O78": [10.95, 2.26, 3.45], "O79": [10.83, 11.32, 4.65], "O80": [7.52, 8.84, 11.43], "O81": [8.19, 11.25, 1.25], "O82": [11.07, 0.33, 7.19], "O83": [8.67, 1.66, 4.22], "O84": [1.79, 11.28, 5.4], "O85": [9.98, 4.26, 1.9], "O86": [8.54, 2.22, 1.32], "O87": [6.26, 2.34, 8.23], "O88": [11.47, 4.84, 3.86], "O89": [7.74, 4.32, 6.9], "O90": [2.12, 1.01, 2.9], "Si91": [3.19, 7.68, 5.93], "Si92": [7.57, 8.34, 5.68], "Si93": [10.4, 6.05, 4.17], "Si94": [11.27, 3.71, 2.73], "Si95": [9.3, 4.13, 7.3], "Si96": [10.69, 7.78, 1.45], "Si97": [8.47, 3.89, 1.51], "Si98": [5.95, 2.17, 9.79], "Si99": [3.33, 9.64, 9.08], "Si100": [5.05, 9.92, 6.68], "Si101": [5.02, 5.05, 10.07], "Si102": [3.41, 5.94, 3.43], "Si103": [0.46, 10.37, 4.87], "Si104": [4.0, 0.22, 10.91], "Si105": [8.57, 1.3, 11.39], "Si106": [2.99, 0.63, 4.18], "Si107": [10.66, 2.5, 9.55], "Ti108": [4.42, 10.41, 2.42]}}, "gap_in_hse06_ev": 6.04, "gap_in_r2scan_ev": 4.88, "levels": [{"charges": "+1/0", "above_valence_edge_in_hse06_ev": 0.79, "below_conduction_edge_in_hse06_ev": 5.25, "above_valence_edge_in_r2scan_ev": 0.03, "notes_on_hse06": ["Here a carrier lies mainly on the film's atoms beyond the defect's first neighbours at charge +1, in a trap that the film has anyway or that the defect made."]}, {"charges": "0/−1", "above_valence_edge_in_hse06_ev": 5.22, "below_conduction_edge_in_hse06_ev": 0.82, "above_valence_edge_in_r2scan_ev": 4.3}, {"charges": "−1/−2", "above_valence_edge_in_hse06_ev": 4.45, "below_conduction_edge_in_hse06_ev": 1.59, "above_valence_edge_in_r2scan_ev": 3.63}, {"charges": "0/−2", "above_valence_edge_in_hse06_ev": 4.83, "below_conduction_edge_in_hse06_ev": 1.2, "above_valence_edge_in_r2scan_ev": 3.96}], "vertical_levels": [{"from_charge": "−1", "to_charge": "0", "above_valence_edge_in_hse06_ev": 3.1, "below_conduction_edge_in_hse06_ev": 2.93}, {"from_charge": "−2", "to_charge": "−1", "above_valence_edge_in_hse06_ev": 2.35, "below_conduction_edge_in_hse06_ev": 3.69}], "u_by_charge_in_hse06_ev": {"−1": -0.77}, "states_in_hse06": [{"charge": "+1", "unpaired_electrons": 1, "carriers": "some trapped elsewhere in the film", "lowest_of_the_charges_tried_at_fermi_levels": "below 0.79 eV", "formation_energy_in_r2scan_ev": 0.04, "correction_included_in_hse06_ev": 0.26, "bonds_of_the_added_Ti": "O at 1.74, O at 1.75, O at 1.81, O at 1.83 Å", "atoms_with_most_spin": [{"atom": "O67", "spin": 0.89, "from_the_added_atom_angstrom": 7.6, "bonds": "Hf at 2.11, Hf at 2.17 Å"}], "other_minima": [{"uncorrected_energy_over_this_in_hse06_ev": 0.63, "unpaired_electrons": 1}, {"uncorrected_energy_over_this_in_hse06_ev": 0.95, "unpaired_electrons": 1, "carriers": "on or beside the defect"}], "unpaired_electrons_tried_in_either_method": [1], "starts": {"HSE06": 3, "r²SCAN": 9}, "largest_force_ev_per_angstrom": 0.022, "relaxed_positions_of_atoms_that_moved_over_0.15_angstrom": {"Hf11": [2.62, 3.48, 5.73], "Hf13": [2.46, 6.45, 8.54], "Hf18": [5.04, 1.98, 6.92], "O23": [5.88, 9.53, 2.44], "O36": [4.15, 11.12, 4.01], "O44": [3.69, 10.36, 10.51], "O45": [4.83, 1.16, 9.57], "O49": [2.87, 8.22, 9.25], "O54": [4.57, 0.28, 0.81], "O58": [3.2, 9.32, 1.87], "O76": [2.62, 1.18, 11.0], "O87": [6.38, 2.53, 8.26], "O90": [2.21, 0.89, 2.83], "Si104": [4.01, 0.42, 10.76]}}, {"charge": "0", "unpaired_electrons": 0, "lowest_of_the_charges_tried_at_fermi_levels": "above 0.79 eV and below 4.83 eV", "formation_energy_in_r2scan_ev": 0.07, "bonds_of_the_added_Ti": "O at 1.74, O at 1.75, O at 1.80, O at 1.83 Å", "unpaired_electrons_tried_in_either_method": [0], "starts": {"HSE06": 1, "r²SCAN": 11}, "largest_force_ev_per_angstrom": 0.024, "relaxed_positions_of_atoms_that_moved_over_0.15_angstrom": {"O23": [5.88, 9.5, 2.48], "O36": [4.15, 11.18, 4.01], "O45": [4.81, 1.1, 9.61], "O54": [4.58, 0.2, 0.82], "O58": [3.2, 9.29, 1.9], "Si104": [3.99, 0.34, 10.78]}}, {"charge": "−1", "unpaired_electrons": 1, "carriers": "on or beside the defect", "formation_energy_in_r2scan_ev": 4.37, "correction_included_in_hse06_ev": 0.07, "bonds_of_the_added_Ti": "O at 1.79, O at 1.86, O at 1.87, O at 1.92 Å", "atoms_with_most_spin": [{"atom": "Ti108", "spin": 0.57}, {"atom": "Hf1", "spin": 0.21, "from_the_added_atom_angstrom": 3.0, "bonds": "O at 2.00, O at 2.16, O at 2.16, O at 2.18, O at 2.22, O at 2.35, O at 2.36 Å"}], "other_minima": [{"uncorrected_energy_over_this_in_hse06_ev": -0.16, "unpaired_electrons": 1, "carriers": "some trapped elsewhere in the film"}], "unpaired_electrons_tried_in_either_method": [1], "starts": {"HSE06": 2, "r²SCAN": 15}, "largest_force_ev_per_angstrom": 0.023, "relaxed_positions_of_atoms_that_moved_over_0.15_angstrom": {"Hf2": [6.67, 6.56, 3.73], "Hf4": [7.84, 3.67, 4.69], "O23": [5.88, 8.64, 3.1], "O27": [6.65, 7.14, 5.88], "O31": [7.51, 3.89, 2.69], "O36": [4.22, 11.1, 4.02], "O47": [4.88, 6.07, 3.03], "O52": [6.28, 4.89, 4.84], "O54": [4.81, -0.19, 0.95], "O56": [8.1, 8.26, 4.17], "O58": [3.37, 9.03, 1.9], "O59": [7.58, 6.87, 2.0], "O69": [7.94, 10.82, 3.62], "O70": [2.31, 6.25, 2.2], "O76": [2.79, 0.95, 11.34], "O77": [8.82, 8.61, 6.76], "O86": [8.68, 2.15, 1.24], "Si104": [4.15, 0.14, 10.99], "Ti108": [4.69, 10.04, 2.55]}}, {"charge": "−2", "unpaired_electrons": 0, "carriers": "on or beside the defect", "lowest_of_the_charges_tried_at_fermi_levels": "above 4.83 eV", "formation_energy_in_r2scan_ev": 8.0, "correction_included_in_hse06_ev": 0.44, "bonds_of_the_added_Ti": "O at 1.81, O at 1.84, O at 1.85, O at 1.87, Si at 2.68 Å", "other_minima": [{"uncorrected_energy_over_this_in_hse06_ev": 0.73, "unpaired_electrons": 2, "carriers": "some trapped elsewhere in the film"}], "unpaired_electrons_tried_in_either_method": [0, 2], "starts": {"HSE06": 2, "r²SCAN": 25}, "largest_force_ev_per_angstrom": 0.046, "relaxed_positions_of_atoms_that_moved_over_0.15_angstrom": {"Hf6": [1.99, 8.33, 2.48], "Hf10": [7.17, 0.28, 4.86], "O23": [5.86, 9.4, 2.57], "O24": [10.9, 6.74, 11.62], "O30": [6.62, 2.14, 5.54], "O36": [5.88, 11.88, 3.55], "O38": [9.63, 8.83, 1.05], "O40": [8.65, 10.46, 9.23], "O42": [8.73, 7.03, 9.96], "O45": [4.77, 1.06, 9.69], "O54": [4.69, 0.23, 0.87], "O58": [3.26, 9.67, 2.18], "O69": [8.34, 10.57, 3.63], "O73": [8.8, 0.21, 6.2], "Si106": [3.1, 0.51, 4.17], "Ti108": [4.67, 10.8, 2.64]}}]}